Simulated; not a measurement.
{"formula": "LaY2Co", "space_group": "Cmcm", "property": "relaxed structure and formation energy", "method": {"name": "r²SCAN", "program": "dft", "known_error": "On magnetic metals in our tests, it missed measured formation enthalpies by 0.08 eV per atom and volumes by 2% on average. Its competing phases and elements may have used any of our builds. Put on one zero, their energies agreed within 0.13 meV per atom in nine of ten, but about one magnetic run in fifty ended in another state."}, "notes": ["A learned potential took the relaxation's first steps, and DFT finished it. No distortion of lower symmetry was looked for, except any that an order of spins or orbitals brings, so the crystal may be unstable against one.", "The hull is built from a list of measured and predicted phases of these elements, in the same method. Most of those were relaxed by a learned potential and then loosely by DFT, which in a few left the potential's cell as it was.", "In our tests the cohesive energies of 22 transition metals missed by 0.4 eV per atom on average, and a compound carries its elements' errors in proportion.", "The states at the Fermi level are averaged over about 0.1 eV.", "The formation energy is relative to double hcp La, hcp Y (ferromagnetic in r²SCAN, unlike the real metal; the moments lower that metal by about 40 meV per Y atom) and ferromagnetic fcc Co (lower in r²SCAN than its usual form).", "r²SCAN puts the magnetic metals Cr, Fe and Co too low in energy beside many of their compounds, so one that has been made can seem unstable, most of all where that element is among its competing phases. In our tests, the formation energies of CoSb, Co₂P, Zr₂Co, HfCo₂, FeGe, FeSi and Cr₃Si lay about 0.1 to 0.2 eV per atom above measured ones, but those of Pt's alloys with Cr or Fe (CrPt₃, FePt, FePt₃ and Fe₃Pt) lay about as far below."], "caution": "Some of these results are doubtful; see the notes after them.", "values": {"formation_energy_eV_per_atom": 0.002, "energy_above_hull_meV_per_atom": 61, "cohesive_energy_eV_per_atom": 4.22, "band_gap_eV": 0.0, "states_at_fermi_level_per_eV_per_atom": 1.02, "unenhanced_sommerfeld_coefficient_mJ_per_K2_per_mol_of_atoms": 2.39, "density_g_per_cm3": 5.62, "volume_Å3_per_atom": 27.77, "magnetic_order": "antiferromagnetic", "kind_of_order_is_decided_in_this_method": false, "net_moment_μB_per_formula_unit": 0.0, "dimensions_of_bonding": 3, "is_polar": false, "nearest_neighbours_Å": {"La–Co": 2.62, "Y–Co": 2.84}, "neighbours": {"La": "2 Co at 2.62 Å (89° apart), 2 La at 3.66 Å and 10 Y (2 at 3.66, 4 at 3.75 and 4 at 3.86 Å)", "Y": "3 Co (2 at 2.84 and 1 at 3.45 Å, the nearest two 80° apart), 5 Y (1 at 3.37, 2 at 3.54 and 2 at 3.66 Å) and 5 La (1 at 3.66, 2 at 3.75 and 2 at 3.86 Å)", "Co": "2 La at 2.62 Å and 6 Y (4 at 2.84 and 2 at 3.45 Å)"}, "shortest_distances_of_other_pairs_Å": {"Co–Co": 3.66}, "lowest_mixture_of_other_formulas": [{"formula": "YCo", "space_group": "R-3m", "share_of_atoms": 0.375, "formation_energy_eV_per_atom": -0.116, "structure_is_from": "the Materials Project"}, {"formula": "La4Co", "space_group": "I4_1/amd", "share_of_atoms": 0.312, "formation_energy_eV_per_atom": -0.05, "structure_is_from": "Alexandria"}, {"formula": "Y", "share_of_atoms": 0.312}], "energy_above_that_mixture_meV_per_atom": 61}, "structure": {"cell": {"a": 3.656, "b": 12.396, "c": 9.805}, "sites": [["La", "4c", 0, 0.0934, 0.25], ["Y", "8f", 0, 0.3558, 0.078], ["Co", "4c", 0, 0.7446, 0.25]], "relaxed_in": "r²SCAN", "before_relaxation": {"source": "a calculated one from the Alexandria database", "space_group": "Cmcm", "cell": {"a": 3.683, "b": 12.32, "c": 9.735}, "sites": [["La", "4c", 0, 0.0902, 0.25], ["Y", "8f", 0, 0.3566, 0.075], ["Co", "4c", 0, 0.7488, 0.25]]}}, "notes_on_the_results": {"notes": ["Another structure of this formula, one from Alexandria in space group Pnma, lies 49 meV per atom below the crystal. That structure has a formation energy of −0.048 eV per atom and 27.4 Å³ per atom, and is listed with 16 atoms in its primitive cell. On its own mesh of k-points, that structure's gap is zero in r²SCAN.", "The magnetic order is undecided, since the lowest states are too close to rank with confidence. DFT often gives a metal weak moments that the real one lacks, so this one's may not be real."]}, "run_times": {"relaxation_and_ground_state": ["The learned potential PET-OMat, first guess at the structure, which DFT may not use (8 atoms): 9 s on 4 vCPUs (AMD EPYC).", "r²SCAN single point, 7 runs (8 atoms): from 10 s (180 k-points, light settings) to 66 s (180 k-points, spin-polarised, light settings) on 4 vCPUs, summing to 3.4 min.", "r²SCAN single point, 7 runs (spin-polarised): from 17 s (16 atoms, 90 k-points, light settings) to 92 s (8 atoms, 432 k-points) on 16 vCPUs, summing to 5.8 min.", "r²SCAN relaxation, 2 runs (8 atoms, 160 k-points, spin-polarised, 7 steps): 50 to 54 s each on 16 vCPUs (AMD EPYC).", "r²SCAN single point with band energies (16 atoms, 216 k-points, bands at 117 k-points, spin-polarised): 73 s on 16 vCPUs (AMD EPYC).", "Together these used 2.6 vCPU-hours."]}}